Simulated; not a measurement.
{"film": "Ir", "face": "Ir(111)", "precursor": "Ir(cod)Cp", "co_reactants": ["(CH3)2NNH2"], "abbreviations": {"cod": "1,5-cyclooctadiene, C8H12", "CpH": "cyclopentadiene, C5H6", "Cp": "cyclopentadienyl, C5H5"}, "about": "A calculated cycle of thermal atomic layer deposition (ALD), in growth on one face of the film itself, so it says nothing of nucleation on another material. Its values are calculated, and use a measurement only where they say so. The precursor and the process may never have been tried, and volatility wasn't calculated. * marks an adsorbed species, (g) a gas and (s) a solid. Formulas show which atoms are joined, and no multiple bonds.", "caveat": "In rev-vdW-DF2's tests of this slab with Cl, CO and an adatom, a finer k-mesh than the energies' moved an energy of adsorption by up to 0.02 eV (1.0%), a wider cell (where the site was the same) by 0.05 eV (2.3%), and more held layers by 0.06 eV (2.9%), where the percentages are of those energies' mean size.", "series": ["Thermal ALD on Ir(111) with (CH3)2NNH2, in which the metal's precursor changes", "Thermal ALD on Ir(111) from Ir(cod)Cp, in which the co-reactant changes", "Thermal ALD from Ir(cod)Cp and (CH3)2NNH2, in which the film or its face changes"], "conditions": "Ir(cod)Cp at 10 Pa for 2 s, then (CH3)2NNH2 at 100 Pa for 10 s, each followed by 5 s in vacuum.", "method": {"slab": "The slab was cut from the crystal at rev-vdW-DF2's lattice (a = 3.859 Å), and is 11.1 Å thick, with its lowest 67% of atoms held.", "dft": "Plane-wave PAW DFT in our DFT code. Each adsorbed fragment and each step was calculated alone on a slab about 11 to 14 Å wide. Learned potentials proposed poses and paths, and rev-vdW-DF2 gave the structures and the adsorbates' harmonic vibrations. r²SCAN+rVV10, optB88-vdW and RPBE are single points on those. optB88-vdW is close kin to rev-vdW-DF2, so their agreement shows little. RPBE has no dispersion, and can leave a molecule unbound on those structures, which acts as a false barrier to its landing, so its kinetics means little for bulky precursors.", "network": "The steps were listed by rule: the loss of each ligand, the scissions of small fragments, chosen transfers of H and of ligands, and the ways to volatile products. A step outside that list may be faster. A metal complex or silane that any of our cycles doses is taken only in the pose in which it lands, even where a step makes it on the face. Some have a form that is lower by 0.2 to about 2 eV, so such a step can be far too slow. A larger ligand breaks down only by the one or two routes that a rough search with the learned potential PET-MAD found easiest, and takes H in one order. That choice matters: for one Ru precursor, adding other cycles' carbon fragments cut the growth 7 to 600 times, and the precursor's own deposition thousands of times.", "rates": "Harmonic transition-state theory, on the adsorbates' own modes less a saddle's lowest, with those under 50 cm⁻¹ raised to that, and ideal gases with their full entropy. There's no tunnelling, and equivalent paths count once. Diffusion and a molecule's landing in its adsorbed state are assumed to have no barrier. An atom joins or leaves a solid, with no barrier, as a bare adatom. On a flat face a lone one usually lies well above the solid, so the last ligand may leave more easily at a real step or island. A metal atom can also do so with one of the face's O, as at a kink, and in a further run with one halogen. Either can give etching, which may or may not be real. Where DFT's layers of a compound film's own elements, or of Al or Zn, gather into islands, atoms also pass straight between those and the solids, which can speed etching as well as growth, though a step's values are a lone adatom's. Other atoms first have to leave theirs.", "simulation": "Our own mean-field rate equations, with 15 sites a nm² and nothing fitted to measurements, ran from the clean face for up to 100 cycles. Residues can go on building up for thousands, so even a growth that isn't marked as still changing may later fall, or stop. By-products never return, one with a metal, Si or B but no C or H leaves no faster than its vapour pressure in that functional allows (where it isn't also a reactant, and the calculated solids and 100 Pa of O2 can make it up; RPBE's is often many powers of ten above the others', and can give false etching), and the face keeps its structure. In a cycle, residues stay on top and block the face, and a solid that their chemical potentials favour is only noted. The precursor was also run by itself, on the steps that all its cycles on this face share, and once more with its metal's carbides, nitrides, oxides and phosphides free to grow and one atomic layer of the film within reach. Any carbon of its own can also become graphite, with no barrier, in a third such run, and in no other. In those three its own O, and its N except on a nitride, are crowded as its other fragments are. No other solid has a surface of its own, so the model can miss the growth of an oxide that ends a real window. The cycles ended sooner only where they repeated exactly, or were very slow to integrate. Any others are marked as still changing if their deposit varied by over 5% plus 0.005 atoms a nm² in the last 30, unless they swing. A swing's mean can depend on the time steps. Bare foreign adatoms that are under 1e-20 a site name no solid, unless the face also holds islands of them, or bare carbon chains.", "crowding": "A fragment's binding weakens as in DFT's layers of it, or of one with the same two or more atoms other than H, and steeply beyond the densest, which a small cell can make too sharp for a large ligand. Any other, and NH3, is raised by the layer's spreading pressure times its van der Waals footprint, and if it's volatile by at most its binding. Any attraction in DFT's layers is left out, unless single atoms gather into islands. A gas with a calculated vapour pressure counts as volatile above 1e-4 Pa, a sharp switch that can itself start or stop the growth. Only this cycle's own layers lend their curves, so another cycle on this face may crowd the same fragment differently. A molecule that may lie on top of the layer takes almost no room, so one that evaporates slowly can pile up past a layer. A metal complex's saddle is raised as its reactants are, and any other by the mean of its two sides. There are no hydrogen bonds between unlike species, so NH3 and H2O are hindered too much. In 5678 of our rev-vdW-DF2 calculations of a fragment or a saddle in a layer of another, made after this rule was chosen, the mean rise was 0.52 eV, and 0.80 eV by this rule, whose mean error was 0.50 eV (77% of the rises' mean size). 40% of those layers were of O, CO, Cl or F, and 75% on pure metals. A full layer can jam, since a step's products need their whole size in it, which can give a false lack of growth. Growth can be very sensitive to those sizes: making one residue 7% smaller cut one cycle's a hundredfold, and giving fragments that differ only in H their own sizes, in place of one, moved some onsets by over 200 K, in several functionals alike. The model also assumes that H crowds only H, that bare metal atoms crowd only each other, that a co-reactant's own O, N, halogen, Si, B, Al or Zn species crowd only each other (but for O beside a halide or oxide precursor), and that all the rest crowd each other. In DFT's layers those groups do crowd each other. The assumption stands in for a real layer's defects and for reactions on top of it, so the groups' amounts can add up to more than a real face holds. One further run has a single group. Where a layer was calculated in two cells, and its lone fragment binds more strongly in the wider one than in the narrower, that gain is left out, as is any smaller repulsion."}, "checks_against_measurements": ["This model missed our pass mark against published processes (70% of each outcome right, and temperatures within 50 K, better than guessing their median and 75% in order). So did an earlier version, whose cases guided its changes. It ran at its own doses, on flat faces, and is fitted to no case, but wasn't built blind to any. Growth counted, self-limited or not, at any temperature that the paper tried, unless one foreign solid stayed favoured. The figures are rev-vdW-DF2's. Its new cases are too few for a pass. Of 6 processes that grew the metal, it grew it in 3, but all of those are just old cases with one more dose. In 6 that grew an oxide or a nitride, it grew no metal, but nothing else either. For 7 precursors, its temperatures of decomposition were a mean 219 K from the published ones (42% of the absolute temperature; +162 K with its sign), or 120 K (23%; +40 K) if their carbon can become graphite, against 85 K for guessing their median. Many of the published ones are only upper bounds, and one is disputed. On the old cases, which are no test of the changes, it grew the metal in 19 of the 24 that did (RPBE in 4, and rev-vdW-DF2 in 2 if every adsorbate crowds every other), and wrongly in 3 of the 11 that didn't. It was off by 78 K (16%; +58 K) in 18 lowest reported temperatures of growth, against 47 K for guessing, and by 267 K (50%; +255 K) in 8 of decomposition, or 126 K (24%; +37 K) with graphite, against 86 K. Temperatures outside 50 to 650 °C count as those ends, and without graphite 9 of the 15 precursors didn't decompose below 650 °C. Most of the processes that grew the metal burn the ligands of Ru, Rh or Ir, and none confirms the model's growth from a chloride, or of a silicide or an aluminide.", "Against the tabulated enthalpies of 26 whole reactions of 12 precursors (halides, carbonyls and RuO₄), for each molecule of precursor, the mean absolute error was 1.57 eV (47% of the mean size) in rev-vdW-DF2, 1.59 (47%) in r²SCAN+rVV10, 1.94 (57%) in optB88-vdW and 1.76 (52%) in RPBE. Every one was too far uphill in every method, so the methods' spread doesn't show this error. VASP repeated three of them in all but RPBE, and was a further 0.05 to 0.36 eV uphill (2% to 13% of the error). In rev-vdW-DF2, 93 differences between them of over 0.3 eV (5.1 on average) were 15% off, and 95% had the right sign. So rev-vdW-DF2 missed our pass mark (0.5 eV and 15%). For 3 that burn two precursors' ligands, the mean absolute error was 5.53 eV (8.9% of the mean size) in rev-vdW-DF2, 4.46 (7.1%) in r²SCAN+rVV10, 5.67 (9.1%) in optB88-vdW and 4.88 (7.8%) in RPBE. So rev-vdW-DF2 missed our pass mark (the same).", "Against 15 barriers of small molecules on Ru, Rh, Ir and NiAl, derived from measurements (three are those of functionals that match molecular beams, one of them RPBE), the mean absolute error was 0.41 eV (46% of the mean size) in rev-vdW-DF2, 0.50 (55%) in r²SCAN+rVV10, 0.35 (39%) in optB88-vdW and 0.16 (18%) in RPBE. On average rev-vdW-DF2 put the 7 from the gas 0.56 eV (77%) too low, the 5 splittings on the surface 0.29 eV (31%) too low and the 3 recombinations 0.28 eV (22%) too high. In rev-vdW-DF2, 29 differences between them of over 0.2 eV (0.87 on average) were 58% off, and 86% had the right sign. So rev-vdW-DF2 missed our pass mark (0.2 eV and 25%, with differences under 50% off and 85% right in sign). RPBE met it. Trends between faces are barely tested. No measured case had a halogen, a precursor or a large ligand, or was on Mo or a silicide.", "Against 9 binding energies of H, O and small molecules on Ru, Rh and Ir, derived from measurements, the mean absolute error was 0.33 eV (29% of the mean size) in rev-vdW-DF2, 0.49 (43%) in r²SCAN+rVV10, 0.33 (29%) in optB88-vdW and 0.29 (25%) in RPBE. In rev-vdW-DF2, all of them were too strong. RPBE's error is mostly that of NH₃ and two alkanes, which it binds too weakly or not at all. In rev-vdW-DF2, 7 differences between them of over 0.2 eV (0.61 on average) were 25% off, and 100% had the right sign. So rev-vdW-DF2 missed our pass mark (0.2 eV and 25%, with differences under 50% off and 85% right in sign). Trends between faces are barely tested. No measured case had a halogen, a precursor or a large ligand, or was on Mo or a compound."], "this_network": {"fragments": 100, "steps": {"with a saddle": 144, "with no saddle on their lowest proposed path": 1, "with an estimated top": 3}, "layers": 14}, "how_steps_are_given": "Each functional's list is the reaction energy and the barrier (electronic, in eV), and log10 of the rate constant per second at 200, 300 and 400 °C. All are for the bare face, and count from reactants that lie apart, so crowding changes them. A rate is the constant times each reactant's coverage, and a landing's is for one site at its dose's pressure. The bonds and the prefactor are rev-vdW-DF2's, and the prefactor goes with the electronic barrier at 300 °C. The lists of fastest steps rank only scissions, chosen transfers and desorption, and not additions or most other reverse steps, which may be faster.", "cycle": {"simulation": "rev-vdW-DF2's at 475 °C", "outcome": "self-limited growth, with solid C favoured", "its last cycle's balance for each Ir atom, to two figures, without traces but with side reactions, which an endless supply of gas can make huge": "Ir(cod)Cp(g) + 82000 (CH3)2NNH2(g) → Ir(s) + 0.36 HN(CH3)2(g) + 58000 CH3NCH2(g) + 0.35 N2H4(g) + 0.86 CH2NH(g) + 0.046 C2H2(g) + 0.11 NHNH(g) + 48000 HCN(g) + 140000 H2(g) + 23000 N2(g) + 11000 NH3(g)", "route": "One closed route along that cycle's net flows, for one unit of Ir. Others run beside it, so its net reaction needn't be the balance.", "net": {"reaction": "Ir(cod)Cp(g) + 13 (CH3)2NNH2(g) → Ir(s) + 13 CH3NCH2(g) + 13 HCN(g) + 43/2 H2(g)", "electronic energy, and free energy at 200, 300 and 400 °C with each gas at 1 bar, in eV": {"rev-vdW-DF2": [23.7, -6.16, -11.07, -16.05], "r²SCAN+rVV10": [27.17, -2.69, -7.6, -12.58], "optB88-vdW": [21.66, -8.2, -13.11, -18.09], "RPBE": [17.71, -12.15, -17.06, -22.04]}, "agreement": "The functionals agree on the sign at 300 °C, where they differ by up to 9.46 eV, or 77% of its mean size.", "by_other_methods": {"about": "Enthalpy at 298 K, partly from measurement. The gases and the solid's free atoms are in each method, in Gaussians, with rev-vdW-DF2's vibrations. The atoms condense by their elements' measured enthalpies of sublimation (CRC Handbook, 2000), and a compound forms from its elements in rev-vdW-DF2. It has no spin–orbit coupling, whose lowering of a heavy atom would put deposition further downhill. No rate or simulation uses it. Against the tabulated enthalpies of 12 reductions of gaseous halides and oxides by H₂, the mean absolute error was 0.46 eV (20% of the mean size) in ωB97M-V, 0.55 (23%) in ωB97M(2) and 0.35 (15%) in CCSD(T). So ωB97M-V missed our pass mark (0.5 eV and 15%). On the 26 reactions by which the slabs' methods were checked, the mean absolute error was 0.72 eV (21% of the mean size) in ωB97M-V, 0.85 (25%) in ωB97M(2) and 0.32 (9.4%) in CCSD(T). On the 3 that burn ligands, the mean absolute error was 1.68 eV (2.7% of the mean size) in ωB97M-V, 1.68 (2.7%) in ωB97M(2) and 0.32 (2.1%) in CCSD(T) (on the 1 that gave a value). No scored case had Rh or Ir.", "enthalpy_at_25_°C_eV": {"CCSD(T)": 15.3, "ωB97M-V": 17.85, "ωB97M(2)": 17.41}}}, "doses": [{"dose": "Ir(cod)Cp", "sum": "Ir(cod)Cp(g) + N* → Ir(s) + 3 CCHCHC* + HCN(g) + 5 H2(g)", "steps": [{"step": "Ir(cod)Cp(g) → Ir(cod)(Cp)*", "rev-vdW-DF2": [-1.22, 0.0, 3.6, 3.6, 3.5], "r²SCAN+rVV10": [-1.56, 0.0, 3.6, 3.6, 3.5], "optB88-vdW": [-1.28, 0.0, 3.6, 3.6, 3.5], "RPBE": [0.5, 0.5, -6.6, -5.7, -4.9]}, {"step": "Ir(cod)(Cp)* → Ir(cyclo[CCHCHCHCH])(cod)* + H*", "rev-vdW-DF2": [-2.82, 0.0, 12.9, 12.8, 12.8], "r²SCAN+rVV10": [-3.14, 0.0, 13.0, 12.9, 12.9], "optB88-vdW": [-2.65, 0.01, 12.8, 12.8, 12.8], "RPBE": [-1.84, 0.04, 12.5, 12.5, 12.6], "bonds_at_the_saddle": "C–H 1.34 Å", "log10_prefactor": 12.9}, {"step": "Ir(cyclo[CCHCHCHCH])(cod)* → Ir(cod)* + cyclo[CCHCHCHCH]*", "rev-vdW-DF2": [0.53, 0.65, 6.7, 7.9, 8.7], "r²SCAN+rVV10": [0.52, 0.68, 6.4, 7.7, 8.5], "optB88-vdW": [0.52, 0.54, 7.9, 8.8, 9.5], "RPBE": [0.31, 0.46, 8.7, 9.6, 10.1], "bonds_at_the_saddle": "Ir–C 2.81 Å", "log10_prefactor": 13.6}, {"step": "Ir(cod)* → Ir(cyclo[CCH2CH2CHCHCH2CH2CH])* + H*", "rev-vdW-DF2": [-0.17, 0.68, 6.3, 7.3, 8.0], "r²SCAN+rVV10": [-0.32, 0.57, 7.5, 8.2, 8.8], "optB88-vdW": [-0.05, 0.84, 4.6, 5.8, 6.7], "RPBE": [0.31, 1.16, 1.1, 3.0, 4.3], "bonds_at_the_saddle": "C–H 1.44 Å", "log10_prefactor": 13.2}, {"step": "Ir(cyclo[CCH2CH2CHCHCH2CH2CH])* → Ir* + cyclo[CCH2CH2CHCHCH2CH2CH]*", "note": "Its top is the highest of several saddles.", "rev-vdW-DF2": [1.13, 1.83, -5.1, -1.8, 0.5], "r²SCAN+rVV10": [1.2, 1.95, -6.4, -2.9, -0.4], "optB88-vdW": [1.15, 1.72, -4.0, -0.9, 1.3], "RPBE": [1.54, 1.99, -6.8, -3.2, -0.7], "bonds_at_the_saddle": "Ir–C 2.68 Å", "log10_prefactor": 14.2}, {"step": "cyclo[CCH2CH2CHCHCH2CH2CH]* → cyclo[CCH2CH2CHCCH2CH2CH]* + H*", "rev-vdW-DF2": [-0.47, 0.14, 12.6, 12.7, 12.7], "r²SCAN+rVV10": [-0.57, 0.07, 13.0, 13.1, 13.1], "optB88-vdW": [-0.37, 0.25, 11.4, 11.7, 11.8], "RPBE": [-0.28, 0.3, 10.9, 11.2, 11.5], "bonds_at_the_saddle": "C–H 1.40 Å", "log10_prefactor": 13.9}, {"step": "cyclo[CCH2CH2CHCCH2CH2CH]* → cyclo[CCH2CH2CHCCHCH2CH]* + H*", "rev-vdW-DF2": [-0.38, 0.32, 10.5, 11.0, 11.3], "r²SCAN+rVV10": [-0.43, 0.3, 10.7, 11.1, 11.4], "optB88-vdW": [-0.33, 0.41, 9.6, 10.2, 10.7], "RPBE": [-0.3, 0.4, 9.7, 10.3, 10.7], "bonds_at_the_saddle": "C–H 1.51 Å", "log10_prefactor": 13.8}, {"step": "cyclo[CCH2CH2CHCCHCH2CH]* → cyclo[CCCH2CH2CCHCH2CH]* + H*", "rev-vdW-DF2": [-0.29, 0.32, 10.6, 11.1, 11.4], "r²SCAN+rVV10": [-0.42, 0.21, 11.7, 12.0, 12.2], "optB88-vdW": [-0.24, 0.41, 9.7, 10.3, 10.8], "RPBE": [-0.27, 10.2, 10.8, 11.2], "bonds_at_the_saddle": "C–H 1.46 Å", "log10_prefactor": 13.9}, {"step": "cyclo[CCCH2CH2CCHCH2CH]* → cyclo[CCCH2CH2CCCH2CH]* + H*", "rev-vdW-DF2": [-0.07, 0.69, 6.9, 8.0, 8.8], "r²SCAN+rVV10": [-0.18, 0.62, 7.6, 8.6, 9.3], "optB88-vdW": [-0.02, 0.77, 6.0, 7.3, 8.2], "RPBE": [-0.04, 0.74, 6.3, 7.5, 8.4], "bonds_at_the_saddle": "C–H 1.39 Å", "log10_prefactor": 14.0}, {"step": "cyclo[CCCH2CH2CCCH2CH]* → CCH2CH2CCCH2CHC*", "rev-vdW-DF2": [-0.8, 1.03, 2.8, 4.6, 5.9], "r²SCAN+rVV10": [-0.93, 1.01, 2.9, 4.7, 6.0], "optB88-vdW": [-0.78, 1.07, 2.3, 4.3, 5.6], "RPBE": [-0.93, 1.03, 2.8, 4.6, 5.9], "bonds_at_the_saddle": "C–C 1.93 Å", "log10_prefactor": 13.6}, {"step": "CCH2CH2CCCH2CHC* → CCH2CH2CCCHCHC* + H*", "rev-vdW-DF2": [0.07, 1.09, 3.6, 5.4, 6.6], "r²SCAN+rVV10": [0.11, 1.2, 2.4, 4.3, 5.7], "optB88-vdW": [0.02, 1.11, 3.4, 5.1, 6.4], "RPBE": [0.02, 1.12, 3.2, 5.0, 6.3], "bonds_at_the_saddle": "C–H 1.46 Å", "log10_prefactor": 14.9}, {"step": "CCH2CH2CCCHCHC* → CCH2CH2C* + CCHCHC*", "rev-vdW-DF2": [-0.35, 1.54, -2.4, 0.3, 2.3], "r²SCAN+rVV10": [-0.51, 1.61, -3.2, -0.3, 1.7], "optB88-vdW": [-0.17, 1.6, -3.1, -0.3, 1.8], "RPBE": [-0.23, 1.59, -3.0, -0.1, 1.9], "bonds_at_the_saddle": "C–C 1.94 Å", "log10_prefactor": 13.9}, {"step": "cyclo[CCHCHCHCH]* → CHCHCHCHC*", "rev-vdW-DF2": [-0.77, 0.88, 4.1, 5.6, 6.8], "r²SCAN+rVV10": [-0.87, 0.86, 4.3, 5.9, 7.0], "optB88-vdW": [-0.73, 0.92, 3.6, 5.3, 6.5], "RPBE": [-0.75, 0.9, 3.9, 5.5, 6.7], "bonds_at_the_saddle": "C–C 2.00 Å", "log10_prefactor": 13.4}, {"step": "CHCHCHCHC* → CCHCHCHC* + H*", "rev-vdW-DF2": [-0.17, 0.52, 9.1, 9.9, 10.5], "r²SCAN+rVV10": [-0.21, 0.49, 9.4, 10.2, 10.7], "optB88-vdW": [-0.2, 0.55, 8.8, 9.7, 10.3], "RPBE": [-0.25, 0.49, 9.4, 10.1, 10.7], "bonds_at_the_saddle": "C–H 1.32 Å", "log10_prefactor": 14.4}, {"step": "CCHCHCHC* → CHCHCHC* + C*", "rev-vdW-DF2": [0.59, 1.66, -4.9, -1.9, 0.2], "r²SCAN+rVV10": [0.45, 1.64, -4.8, -1.8, 0.3], "optB88-vdW": [0.71, 1.67, -5.1, -2.1, 0.1], "RPBE": [0.73, 1.72, -5.6, -2.5, -0.3], "bonds_at_the_saddle": "C–C 2.58 Å", "log10_prefactor": 12.6}, {"step": "CCH2CH2C* → CCH2CHC* + H*", "rev-vdW-DF2": [0.28, 0.99, 3.7, 5.4, 6.5], "r²SCAN+rVV10": [0.16, 0.93, 4.4, 5.9, 6.9], "optB88-vdW": [0.35, 1.08, 2.8, 4.6, 5.9], "RPBE": [0.43, 1.15, 2.1, 4.0, 5.3], "bonds_at_the_saddle": "C–H 1.63 Å", "log10_prefactor": 14.1}, {"step": "CCH2CHC* → CCHCHC* + H*", "rev-vdW-DF2": [-0.14, 0.8, 5.8, 7.1, 8.0], "r²SCAN+rVV10": [-0.23, 0.75, 6.4, 7.6, 8.4], "optB88-vdW": [-0.08, 0.9, 4.8, 6.2, 7.3], "RPBE": [-0.02, 0.93, 4.5, 6.0, 7.0], "bonds_at_the_saddle": "C–H 1.47 Å", "log10_prefactor": 14.1}, {"step": "CHCHCHC* → CCHCHC* + H*", "rev-vdW-DF2": [-0.28, 0.32, 11.0, 11.4, 11.7], "r²SCAN+rVV10": [0.27, 11.6, 11.9, 12.1], "optB88-vdW": [-0.21, 0.43, 9.9, 10.5, 11.0], "RPBE": [-0.22, 0.39, 10.3, 10.8, 11.2], "bonds_at_the_saddle": "C–H 1.46 Å", "log10_prefactor": 14.3}, {"step": "C* + N* → CN*", "rev-vdW-DF2": [0.52, 2.03, -7.8, -4.0, -1.4], "r²SCAN+rVV10": [0.6, 2.18, -9.3, -5.3, -2.5], "optB88-vdW": [0.37, 2.03, -7.7, -4.0, -1.4], "RPBE": [0.28, 1.96, -7.0, -3.4, -0.8], "bonds_at_the_saddle": "C–N 1.79 Å", "log10_prefactor": 13.8}, {"step": "CN* + H* → HCN*", "rev-vdW-DF2": [-0.1, 0.95, 2.7, 4.4, 5.6], "r²SCAN+rVV10": [0.01, 1.07, 1.4, 3.3, 4.7], "optB88-vdW": [-0.05, 1.04, 1.8, 3.6, 4.9], "RPBE": [-0.02, 1.02, 2.0, 3.8, 5.1], "bonds_at_the_saddle": "C–H 1.32 Å", "log10_prefactor": 12.8}, {"step": "HCN* → HCN(g)", "rev-vdW-DF2": [1.42, 1.42, 2.4, 5.0, 6.7], "r²SCAN+rVV10": [1.67, 1.67, -0.2, 2.8, 4.9], "optB88-vdW": [1.27, 1.27, 3.9, 6.2, 7.8], "RPBE": [0.67, 0.67, 10.3, 11.5, 12.3], "log10_prefactor": 17.4}, {"step": "2 H* → H2*", "times": "5", "rev-vdW-DF2": [0.96, 1.01, 4.0, 6.0, 7.3], "r²SCAN+rVV10": [1.18, 1.19, 2.2, 4.4, 6.0], "optB88-vdW": [0.88, 0.95, 4.7, 6.5, 7.8], "RPBE": [0.77, 0.93, 4.9, 6.7, 7.9], "bonds_at_the_saddle": "H–H 0.76 Å", "log10_prefactor": 14.9}, {"step": "H2* → H2(g)", "times": "5", "rev-vdW-DF2": [0.05, 0.05, 11.1, 11.0, 11.0], "r²SCAN+rVV10": [0.06, 0.06, 11.0, 10.9, 10.9], "optB88-vdW": [0.06, 0.06, 11.0, 10.9, 10.9], "RPBE": [-0.02, 0.0, 11.8, 11.6, 11.5], "log10_prefactor": 11.4}, {"step": "Ir* → Ir(s)", "reaction_energy_eV": {"rev-vdW-DF2": -1.83, "r²SCAN+rVV10": -1.93, "optB88-vdW": -1.73, "RPBE": -1.72}}]}, {"dose": "(CH3)2NNH2", "sum": "13 (CH3)2NNH2(g) + 3 CCHCHC* → 13 CH3NCH2(g) + 12 HCN(g) + 33/2 H2(g) + N*", "steps": [{"step": "(CH3)2NNH2(g) → (CH3)2NNH2*", "times": "13", "rev-vdW-DF2": [-1.85, 0.0, 5.0, 5.0, 4.9], "r²SCAN+rVV10": [-2.19, 0.0, 5.0, 5.0, 4.9], "optB88-vdW": [-1.83, 0.0, 5.0, 5.0, 4.9], "RPBE": [-0.47, 0.0, 3.8, 3.1, 2.7]}, {"step": "(CH3)2NNH2* → N(CH3)2* + NH2*", "times": "13", "rev-vdW-DF2": [-0.88, 0.2, 11.5, 11.8, 12.0], "r²SCAN+rVV10": [-0.96, 0.29, 10.6, 11.0, 11.3], "optB88-vdW": [-0.86, 0.17, 11.9, 12.1, 12.2], "RPBE": [-0.81, 0.2, 11.5, 11.8, 12.0], "bonds_at_the_saddle": "N–N 1.90 Å", "log10_prefactor": 13.5}, {"step": "CCHCHC* → CHCHC* + C*", "times": "3", "rev-vdW-DF2": [0.53, 1.65, -3.9, -0.9, 1.2], "r²SCAN+rVV10": [0.42, 1.69, -4.3, -1.3, 0.9], "optB88-vdW": [0.54, 1.65, -4.0, -0.9, 1.2], "RPBE": [0.57, 1.69, -4.3, -1.2, 0.9], "bonds_at_the_saddle": "C–C 2.13 Å", "log10_prefactor": 13.6}, {"step": "N(CH3)2* → CH3NCH2* + H*", "times": "13", "rev-vdW-DF2": [-0.54, 0.39, 9.7, 10.3, 10.7], "r²SCAN+rVV10": [-0.6, 0.35, 10.1, 10.6, 10.9], "optB88-vdW": [-0.48, 0.48, 8.7, 9.5, 10.0], "RPBE": [-0.46, 0.46, 8.9, 9.6, 10.1], "bonds_at_the_saddle": "C–H 1.40 Å", "log10_prefactor": 13.6}, {"step": "CH3NCH2* → CH3NCH2(g)", "times": "13", "rev-vdW-DF2": [1.98, 1.98, -1.9, 1.6, 4.1], "r²SCAN+rVV10": [2.27, 2.27, -4.9, -0.9, 1.9], "optB88-vdW": [1.9, 1.9, -1.1, 2.3, 4.6], "RPBE": [0.85, 0.85, 10.2, 11.6, 12.6], "log10_prefactor": 19.0}, {"step": "CHCHC* → CHC* + CH*", "times": "3", "rev-vdW-DF2": [0.0, 1.27, 0.6, 2.9, 4.5], "r²SCAN+rVV10": [-0.08, 1.32, 0.2, 2.5, 4.1], "optB88-vdW": [0.05, 1.3, 0.4, 2.7, 4.3], "RPBE": [0.01, 1.29, 0.5, 2.8, 4.4], "bonds_at_the_saddle": "C–C 2.00 Å", "log10_prefactor": 14.1}, {"step": "CHC* → CH* + C*", "times": "3", "rev-vdW-DF2": [-0.72, 0.72, 5.1, 6.4, 7.3], "r²SCAN+rVV10": [-0.79, 0.73, 5.1, 6.4, 7.3], "optB88-vdW": [-0.68, 0.74, 5.0, 6.3, 7.2], "RPBE": [-0.65, 0.76, 4.8, 6.1, 7.1], "bonds_at_the_saddle": "C–C 2.29 Å", "log10_prefactor": 12.8}, {"step": "NH2* → NH* + H*", "times": "13", "rev-vdW-DF2": [-0.21, 1.04, 3.8, 5.5, 6.6], "r²SCAN+rVV10": [-0.25, 1.05, 3.7, 5.4, 6.6], "optB88-vdW": [-0.19, 1.1, 3.2, 5.0, 6.2], "RPBE": [-0.15, 1.13, 2.9, 4.7, 6.0], "bonds_at_the_saddle": "N–H 1.36 Å", "log10_prefactor": 14.6}, {"step": "NH* → H* + N*", "times": "13", "rev-vdW-DF2": [0.21, 1.19, 2.1, 4.1, 5.5], "r²SCAN+rVV10": [0.14, 1.21, 2.0, 4.0, 5.4], "optB88-vdW": [0.23, 1.24, 1.6, 3.7, 5.1], "RPBE": [0.23, 1.2, 2.1, 4.1, 5.5], "bonds_at_the_saddle": "N–H 1.41 Å", "log10_prefactor": 14.6}, {"step": "CH* + N* → HCN*", "times": "6", "rev-vdW-DF2": [0.89, 1.75, -5.2, -1.9, 0.4], "r²SCAN+rVV10": [0.99, 1.85, -6.3, -2.8, -0.4], "optB88-vdW": [0.82, 1.75, -5.2, -2.0, 0.3], "RPBE": [0.8, 1.7, -4.7, -1.5, 0.7], "bonds_at_the_saddle": "C–N 1.71 Å", "log10_prefactor": 13.5}, {"step": "C* + N* → CN*", "times": "6", "values": "as above"}, {"step": "CN* + H* → HCN*", "times": "6", "values": "as above"}, {"step": "HCN* → HCN(g)", "times": "12", "values": "as above"}, {"step": "2 H* → H2*", "times": "33/2", "values": "as above"}, {"step": "H2* → H2(g)", "times": "33/2", "values": "as above"}]}]}, "competing_reactions": {"fastest_steps_of_each_reactant_and_ligand": {"Ir(cod)(Cp)*": [{"step": "Ir(cod)(Cp)* → Ir(cyclo[CCHCHCHCH])(cod)* + H*", "values": "as above"}, {"step": "Ir(cod)(Cp)* → Ir(cyclo[CCH2CH2CHCHCH2CH2CH])(Cp)* + H*", "rev-vdW-DF2": [-2.67, 9.7, 10.1, 10.4], "r²SCAN+rVV10": [-3.0, 0.2, 11.5, 11.6, 11.6], "optB88-vdW": [-2.5, 0.62, 7.0, 7.9, 8.5], "RPBE": [-1.42, 1.46, -2.0, 0.5, 2.2], "bonds_at_the_saddle": "C–H 1.35 Å", "log10_prefactor": 13.3}, {"step": "Ir(cod)(Cp)* → Ir(cod)Cp(g)", "rev-vdW-DF2": [1.22, 1.22, 4.9, 7.2, 8.8], "r²SCAN+rVV10": [1.56, 1.56, 1.3, 4.2, 6.2], "optB88-vdW": [1.28, 1.28, 4.2, 6.6, 8.3], "RPBE": [-0.5, 0.0, 13.0, 13.1, 13.1], "log10_prefactor": 17.9}], "(CH3)2NNH2*": [{"step": "(CH3)2NNH2* → N(CH3)2* + NH2*", "values": "as above"}, {"step": "(CH3)2NNH2* → CH3N(CH2)NH2* + H*", "rev-vdW-DF2": [-0.43, 0.74, 7.0, 8.1, 8.9], "r²SCAN+rVV10": [-0.52, 0.77, 6.7, 7.9, 8.7], "optB88-vdW": [-0.35, 0.8, 6.3, 7.6, 8.4], "RPBE": [-0.29, 0.68, 7.5, 8.6, 9.3], "bonds_at_the_saddle": "C–H 1.52 Å", "log10_prefactor": 14.6}, {"step": "(CH3)2NNH2* → (CH3)2NNH2(g)", "rev-vdW-DF2": [1.85, 1.85, -0.4, 2.8, 5.0], "r²SCAN+rVV10": [2.19, 2.19, -4.1, -0.2, 2.4], "optB88-vdW": [1.83, 1.83, -0.2, 3.0, 5.2], "RPBE": [0.47, 0.47, 13.0, 13.1, 13.1], "log10_prefactor": 19.0}], "cod*": [{"step": "cod* → cyclo[CCH2CH2CHCHCH2CH2CH]* + H*", "rev-vdW-DF2": [-0.43, 0.13, 12.6, 12.6, 12.6], "r²SCAN+rVV10": [-0.46, 0.09, 13.0, 12.9, 12.9], "optB88-vdW": [-0.35, 0.25, 11.3, 11.5, 11.7], "RPBE": [-0.35, 0.22, 11.5, 11.8, 11.9], "bonds_at_the_saddle": "C–H 1.46 Å", "log10_prefactor": 13.7}, {"step": "cod* → cod(g)", "rev-vdW-DF2": [2.07, 2.07, -2.9, 0.9, 3.6], "r²SCAN+rVV10": [2.54, 2.54, -7.9, -3.2, 0.1], "optB88-vdW": [1.95, 1.95, -1.6, 2.0, 4.5], "RPBE": [-0.05, 0.0, 13.0, 13.1, 13.1], "log10_prefactor": 19.2}], "(Cp)*": [{"step": "(Cp)* → cyclo[CCHCHCHCH]* + H*", "rev-vdW-DF2": [0.6, 1.15, 2.8, 4.7, 6.0], "r²SCAN+rVV10": [0.56, 1.15, 2.8, 4.7, 6.0], "optB88-vdW": [0.66, 1.21, 2.1, 4.1, 5.6], "RPBE": [0.68, 1.21, 2.2, 4.2, 5.6], "bonds_at_the_saddle": "C–H 1.57 Å", "log10_prefactor": 14.8}, {"step": "(Cp)* → CHCHCHCHCH*", "rev-vdW-DF2": [0.11, 1.13, 1.6, 3.7, 5.1], "r²SCAN+rVV10": [0.09, 1.17, 1.3, 3.4, 4.8], "optB88-vdW": [0.15, 1.19, 1.0, 3.2, 4.7], "RPBE": [0.19, 1.21, 0.9, 3.0, 4.5], "bonds_at_the_saddle": "C–C 2.02 Å", "log10_prefactor": 13.6}]}, "the_precursor_alone": {"about": "One dose and purge of the precursor on the clean face at 400 °C, in rev-vdW-DF2's simulation.", "gases_given_off_less_taken_up_per_nm2": {"H2(g)": 7.1, "Ir(cod)Cp(g)": -1.4}, "left_on_each_nm2": {"CCHCHC*": 2.6, "CCHCHCHC*": 1.4, "CCH2CH2CCCHCHC*": 0.14}, "one_of_its_routes": "Ir(cod)Cp(g) → Ir(s) + CCHCHCHC* + 2 CCHCHC* + 5 H2(g)", "steps": [{"step": "Ir(cod)Cp(g) → Ir(cod)(Cp)*", "values": "as above"}, {"step": "Ir(cod)(Cp)* → Ir(cyclo[CCHCHCHCH])(cod)* + H*", "values": "as above"}, {"step": "Ir(cyclo[CCHCHCHCH])(cod)* → Ir(cod)* + cyclo[CCHCHCHCH]*", "values": "as above"}, {"step": "Ir(cod)* → Ir(cyclo[CCH2CH2CHCHCH2CH2CH])* + H*", "values": "as above"}, {"step": "Ir(cyclo[CCH2CH2CHCHCH2CH2CH])* → Ir* + cyclo[CCH2CH2CHCHCH2CH2CH]*", "values": "as above"}, {"step": "cyclo[CCH2CH2CHCHCH2CH2CH]* → cyclo[CCH2CH2CHCCH2CH2CH]* + H*", "values": "as above"}, {"step": "cyclo[CCH2CH2CHCCH2CH2CH]* → cyclo[CCH2CH2CHCCHCH2CH]* + H*", "values": "as above"}, {"step": "cyclo[CCH2CH2CHCCHCH2CH]* → cyclo[CCCH2CH2CCHCH2CH]* + H*", "values": "as above"}, {"step": "cyclo[CCCH2CH2CCHCH2CH]* → cyclo[CCCH2CH2CCCH2CH]* + H*", "values": "as above"}, {"step": "cyclo[CCCH2CH2CCCH2CH]* → CCH2CH2CCCH2CHC*", "values": "as above"}, {"step": "CCH2CH2CCCH2CHC* → CCH2CH2CCCHCHC* + H*", "values": "as above"}, {"step": "CCH2CH2CCCHCHC* → CCH2CH2C* + CCHCHC*", "values": "as above"}, {"step": "cyclo[CCHCHCHCH]* → CHCHCHCHC*", "values": "as above"}, {"step": "CHCHCHCHC* → CCHCHCHC* + H*", "values": "as above"}, {"step": "CCH2CH2C* → CCH2CHC* + H*", "values": "as above"}, {"step": "CCH2CHC* → CCHCHC* + H*", "values": "as above"}, {"step": "2 H* → H2*", "times": "5", "values": "as above"}, {"step": "H2* → H2(g)", "times": "5", "values": "as above"}, {"step": "Ir* → Ir(s)", "values": "as above"}]}, "by_thermodynamics": {"about": "Each reactant's most favourable overall reaction by itself or with the film, whatever its rate, among the calculated solids and this network's gases, by rev-vdW-DF2's free energy at 300 °C.", "Ir(cod)Cp": {"reaction": "Ir(cod)Cp(g) → Ir(s) + 35/4 C(s) + 17/4 CH4(g)", "electronic energy, and free energy at 200, 300 and 400 °C with each gas at 1 bar, in eV": {"rev-vdW-DF2": [-5.72, -8.02, -8.45, -8.87], "r²SCAN+rVV10": [-5.9, -8.21, -8.64, -9.05], "optB88-vdW": [-5.9, -8.2, -8.63, -9.05], "RPBE": [-4.98, -7.28, -7.71, -8.12]}, "agreement": "The functionals agree on the sign at 300 °C, where they differ by up to 0.93 eV, or 11% of its mean size."}, "(CH3)2NNH2": {"reaction": "(CH3)2NNH2(g) → N2(g) + 2 CH4(g)", "electronic energy, and free energy at 200, 300 and 400 °C with each gas at 1 bar, in eV": {"rev-vdW-DF2": [-1.71, -3.26, -3.54, -3.81], "r²SCAN+rVV10": [-1.76, -3.32, -3.59, -3.87], "optB88-vdW": [-1.83, -3.38, -3.66, -3.94], "RPBE": [-2.3, -3.86, -4.13, -4.41]}, "agreement": "The functionals agree on the sign at 300 °C, where they differ by up to 0.59 eV, or 16% of its mean size."}}, "decomposition_in_the_gas": {"method": "Single points in Gaussian bases in our DFT code, on PBE0-D3(BJ) structures, for the single steps that a search with the learned potential OrbMol-v2 found likeliest. Saddles have transition-state theory's rates, and bonds that break without one a ceiling, from rejoining at every collision. The rates are for 10 Pa of the vapour in 100 Pa of N2, and are forward ones alone, so less is lost where the products rejoin. Surfaces, chains and routes of several steps aren't counted, and can be far faster. Against 5 measured rates of silanes' and aluminium alkyls' eliminations at high pressure, the rates were off by a mean factor of 18.1 in ωB97M-V, 19.8 in PBE0-D3(BJ) and 86.0 in r²SCAN-D4. As free-energy barriers, in ωB97M-V, 8 differences between them of over 0.2 eV (0.68 on average) were 29% off, and 100% had the right sign. So ωB97M-V missed our pass mark (tenfold, with differences under 50% off and 85% right in sign). No transition metal's rate was checked, nor the slowing at low pressure. These rates aren't in the simulation.", "Ir(cod)Cp": {"fastest_at_400_°C": "Ir(cod)Cp → Ir(cyclo[CH2CH2CHCHCH2CHCHCH])Cp + H", "doubts": ["A cyclic diene can pass its hydrogens to the metal and on to another ligand, or lose them as H2, in several steps, which the total lacks."], "log10 of a ceiling on the calculated channels' forward rate per second at 200, 300 and 400 °C": {"ωB97M-V": [-25.0, -17.6, -12.3], "PBE0-D3(BJ)": [-23.2, -16.1, -11.0], "r²SCAN-D4": [-22.3, -15.3, -10.4], "ωB97M(2)": [-25.1, -17.7, -12.4]}}, "(CH3)2NNH2": {"fastest_at_400_°C": "(CH3)2NNH2 → N(CH3)2 + NH2", "log10 of a ceiling on the calculated channels' forward rate per second at 200, 300 and 400 °C": {"ωB97M-V": [-9.6, -4.9, -1.7], "PBE0-D3(BJ)": [-8.5, -4.0, -1.1], "r²SCAN-D4": [-6.3, -2.5, 0.1], "ωB97M(2)": [-10.2, -5.3, -2.0], "CCSD(T)": [-9.4, -4.7, -1.6]}}}}, "simulated_growth": {"about": "Simulated every 25 °C. Growth is the metal's atoms a nm² in the last cycle, and counts from 0.15. It's unlimited, as in chemical vapour deposition, if it's over 30 or if a dose of the precursor by itself still deposits over a quarter as much after 200 to 1,900 s of it, on the shared steps, which lack any traps or routes that this cycle's add. That deposit may then still be changing, by tenfold or more. What one reactant deposits otherwise is named at about that share, and etching is a net loss of the metal. Such rates assume an endless supply of gas. Self-limited growth needn't be saturated, since the cycle may clear the residues that stop a reactant by itself. A window is where growth is self-limited, the metal's share of the deposit is within 9 at.% of the film's, the precursor doesn't go on depositing with its residues, and no foreign solid is named. One is named only if it's favoured at the end of every dose (in unlimited growth, of the precursor's), among the elements and the incomplete set of compounds, nearly all binary, that were calculated. The face also has to hold over one atom a nm² of each of its foreign elements, even if only in whole ligands, so a solid may be favoured within a window too. Of several, the one that gains most for each of its atoms is named, though another may be more stable. Where the cycles swing, and no solid passes that test in all of them, one that passes it in over half of them is named. All four functionals put every checked deposition from a halide, a carbonyl or RuO4 too far uphill, by about half of its enthalpy's mean size, so a lack of growth, or etching, may be false even where they agree.", "doubt": "The precursor's carbon has no sink in the model's main runs, so any that stays shuts the face, and limits the growth by assumption. A lack of deposition by the precursor alone, or a window's upper end, is therefore no sign that it's stable. In the other limit, if its carbon can also become graphite with no barrier, which may be too easy, the precursor alone first goes on depositing at 450 °C in rev-vdW-DF2. Only bare C atoms and chains become graphite, so any other fragments can jam the face, and delay that by over 100 K.", "rev-vdW-DF2": {"outcomes": {"50 to 450 °C": "no growth of Ir, with solid C favoured", "475 to 650 °C": "self-limited growth, with solid C favoured"}, "°C": [100, 150, 200, 250, 300, 350, 400], "Ir in a cycle": [0, 0, 0, 0.0055, 0, 0, 0], "Ir from the precursor alone, with no sink for its carbon": [0, 0, 0, 0.0053, 0.0059, 0, 0], "Ir from the precursor alone, if its residues can form solids, and its carbon graphite, with no barrier": [0, 0, 0, 0.0053, 0.0059, 0, 0], "C left in broken ligands by its first dose": [8.3, 8.4, 8.6, 11, 17, 19, 19], "at_400_°C_where_the_cycles_give_no_growth": {"left_on_each_nm2": {"CCHCHC*": 2.7, "CCHCHCHC*": 1.4, "N*": 0.28, "CCH2CH2CCCHCHC*": 0.12}}}, "r²SCAN+rVV10": {"outcomes": {"50 to 500 °C": "no growth of Ir, with solid C favoured", "525 to 650 °C": "self-limited growth, with solid C favoured"}, "°C": [100, 150, 200, 250, 300, 350, 400], "Ir in a cycle": [0, 0, 0, 0, 0, 0, 0], "Ir from the precursor alone, with no sink for its carbon": [0, 0, 0, 0, 0.0072, 0, 0], "Ir from the precursor alone, if its residues can form solids, and its carbon graphite, with no barrier": [0, 0, 0, 0, 0.0072, 0, 0], "where_the_layer_swings_from_cycle_to_cycle_so_that_the_last_ones'_mean_is_given": "500 °C", "C left in broken ligands by its first dose": [8.4, 8.5, 8.6, 11, 19, 20, 20], "at_400_°C_where_the_cycles_give_no_growth": {"left_on_each_nm2": {"N*": 3.9, "CCHCHC*": 2.3, "CCHCHCHC*": 1.5, "CCH2CH2CCCHCHC*": 0.4}}}, "optB88-vdW": {"outcomes": {"50 to 450 °C": "no growth of Ir, with solid C favoured", "475 to 650 °C": "self-limited growth, with solid C favoured"}, "°C": [100, 150, 200, 250, 300, 350, 400], "Ir in a cycle": [0, 0, 0, 0, 0, 0, 0], "Ir from the precursor alone, with no sink for its carbon": [0, 0, 0, 0.013, 0, 0, 0], "Ir from the precursor alone, if its residues can form solids, and its carbon graphite, with no barrier": [0, 0, 0, 0.013, 0, 0, 0], "where_the_layer_swings_from_cycle_to_cycle_so_that_the_last_ones'_mean_is_given": "475 °C", "C left in broken ligands by its first dose": [8.3, 8.3, 8.4, 9.4, 16, 19, 21], "at_400_°C_where_the_cycles_give_no_growth": {"left_on_each_nm2": {"N*": 3.4, "CCHCHC*": 1.9, "CCHCHCHC*": 1.4, "CCH2CH2CCCHCHC*": 0.77}}}, "RPBE": {"outcomes": {"50 to 250 °C": "no growth of Ir, with solid C favoured", "275 to 650 °C": "no growth of Ir"}, "°C": [100, 150, 200, 250, 300, 350, 400], "Ir in a cycle": [0, 0, 0, 0, 0, 0, 0], "Ir from the precursor alone, with no sink for its carbon": [0, 0, 0, 0, 0, 0, 0], "Ir from the precursor alone, if its residues can form solids, and its carbon graphite, with no barrier": [0, 0, 0, 0, 0, 0, 0], "C left in broken ligands by its first dose": [0, 0, 0, 0, 0, 0, 0], "at_400_°C_where_the_cycles_give_no_growth": {"left_on_each_nm2": {"N*": 3.9, "CN*": 0.34}, "most_limiting_step": "Ir(cod)(Cp)* → Ir(cyclo[CCHCHCHCH])(cod)* + H*, in the dose and purge of Ir(cod)Cp. Its barrier on the bare face is 0.04 eV. Made ten times faster both ways, it raises the growth a few cycles later from 5.9e-05 to 0.00021, the most of 67 tried that pile up no residue. Over the last 20 of 200 more cycles the mean growth is 0.00021 with that haste, and 5.9e-05 without."}}, "rev-vdW-DF2, if every adsorbate crowds every other": {"50 to 150 °C": "no growth of Ir", "175 to 425 °C": "no growth of Ir, with solid C favoured", "450 °C": "self-limited growth, with solid C favoured", "475 to 650 °C": "self-limited growth"}}, "one_simulated_cycle": {"about": "Cycle 4 of rev-vdW-DF2's simulation at 475 °C, on each nm². Only the largest amounts are given.", "doses": [{"dose": "Ir(cod)Cp", "gases_given_off_less_taken_up": {"HCN(g)": 0.79, "H2(g)": 0.45, "Ir(cod)Cp(g)": -0.16, "N2(g)": 0.07}, "left_after_its_purge": {"CCHCHC*": 4.3, "N*": 3.5}}, {"dose": "(CH3)2NNH2", "gases_given_off_less_taken_up": {"H2(g)": 22000, "(CH3)2NNH2(g)": -13000, "CH3NCH2(g)": 9200, "HCN(g)": 7600, "N2(g)": 3700, "NH3(g)": 1800, "CH2NH(g)": 0.14}, "left_after_its_purge": {"CCHCHC*": 3.9, "N*": 3.8, "CN*": 0.58, "C*": 0.13}}]}, "simulated_window_up_to_400_°C": {"rev-vdW-DF2": "none", "r²SCAN+rVV10": "none", "optB88-vdW": "none", "RPBE": "none", "agreement": "No functional has one.", "rev-vdW-DF2, if every adsorbate crowds every other": "none"}}